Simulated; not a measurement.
{"formula": "AgCuInGaTe4", "space_group": "I-4", "property": "point defect", "of": {"defect": "Mg on Ga's site"}, "method": {"name": "r²SCAN+rVV10 supercell at one k-point, searched from several starting structures in PBEsol, corrected for its size, and set against HSE06's band edges", "program": "VASP 6.6.1, with our DFT code for the band edges and the permittivity, and pydefect 0.10.1 for the correction", "known_error": "Twenty-four acceptors' levels were 0.26 eV from measured ones on average, and mostly too deep; formation energies were 0.5 eV off for Schottky and Frenkel pairs, nearly all in halides, and a like calculation of neutral oxygen vacancies was 0.8 eV off."}, "notes": ["Charges from +1 to −1 were calculated, in a supercell of 48 atoms whose images lie 11.6 Å apart. There, at one mean-value k-point, away from Γ, VASP relaxed eight defect structures with PBEsol, and then, with r²SCAN+rVV10, the best at each charge that the defect held. A relaxation stops, often at its first step in the second functional, once it is predicted to gain under 4 meV more in the first or 8 meV in the second, and that gain is counted. One that runs out of steps may have up to 50 meV left. The size correction (after Kumagai and Oba) uses a static permittivity of 12.8 to 13.4 by axis.", "Only the nearest neighbours are listed, so longer bonds may be left out.", "The remaining notes are on the crystal's structure and ground state.", "r²SCAN+rVV10 puts Cu's and Ag's filled d levels too high, so such a compound's gap is typically 0.6 to 1.1 eV too narrow, and can close.", "With spin–orbit coupling a gap in r²SCAN+rVV10 is usually too narrow, so it needn't be nearer the real one than the gap without."], "structure": {"cell": {"a": 6.256, "c": 12.25}, "sites": [["Ag", "2a", 0, 0, 0], ["Cu", "2c", 0, 0.5, 0.25], ["In", "2d", 0, 0.5, 0.75], ["Ga", "2b", 0, 0, 0.5], ["Te", "8g", 0.2241, 0.2581, 0.3744]], "relaxed_in": "r²SCAN+rVV10", "starting_structure": "a calculated one from the Materials Project"}, "values": {"host_band_gap_eV": 1.1, "stable_charges": [0, -1], "transition_levels": [{"charges": "0/-1", "above_valence_band_eV": 0.03, "below_conduction_band_eV": 1.08, "kind": "shallow acceptor"}], "formation_energy_with_fermi_level_at_valence_band_top_eV": {"0": 0.71, "-1": 0.73}, "formation_energy_with_fermi_level_in_mid_gap_eV": 0.18, "growth_for_these_energies": {"favours_the_defect": "most", "chemical_potentials_from_elements_at_0_K_eV": {"Mg": -1.97, "Ga": -1.0}, "in_equilibrium_with": ["the phases into which the crystal would decompose, in its place", "solid AgInTe₂ from the Materials Project", "solid CuGaTe₂ from the Materials Project", "solid Ag₂Te from the Materials Project", "solid MgTe from the Materials Project", "solid MgTe₂ from the Materials Project", "solid CuInTe₂ from the Materials Project"]}}, "ground_state": {"method": "r²SCAN+rVV10", "program": "our DFT code", "energy_above_hull_meV_per_atom": 5, "magnetic_order": "none"}, "notes_on_the_results": {"notes": ["Aligned by the mean electrostatic potential, HSE06's valence-band top lies 0.35 eV below r²SCAN+rVV10's, and its conduction-band bottom 0.18 eV above r²SCAN+rVV10's, whose gap is 0.57 eV with the supercell's settings. These values leave out spin–orbit coupling, which narrows the ground state's gap by 0.18 eV. Unless it is said below, a deep level stays put while those edges move, so its depth changes by that edge's shift.", "The level (0/−1) is shallow: no deeper state of its hole was found by a search that began in PBEsol, and a hydrogen-like model with a calculated band mass of 0.31 free-electron masses binds it by roughly 0.025 eV.", "At a charge of −1, it has 4 Te at 2.73 Å, where Ga had 4 Te at 2.63 Å.", "These energies put the crystal 5 meV per atom above its competing phases of other formulas, which is within the functional's error, so it is taken as level with them, which narrows the chemical potentials' range or fixes them.", "With the Fermi level less than 0.37 eV below the conduction-band bottom its energy is below zero, so it would form until it had pushed the Fermi level back."]}, "run_times": {"this_property": ["Our DFT code, r²SCAN single point, 2 runs (8 atoms): 13 s (36 k-points) and 27 s (144 k-points) on 4 vCPUs (Intel Xeon Platinum 8488C).", "Our DFT code, r²SCAN single point with band energies, 3 runs (8 atoms): from 14 s (5×5×5 k-mesh, bands at 3 k-points) to 46 s (75 k-points, bands at 4 k-points) on 4 vCPUs, summing to 1.7 min.", "Our DFT code, HSE06 single point with band energies (8 atoms, 75 k-points, bands at 1 k-point): 69 s on 16 vCPUs (Intel Xeon).", "Our DFT code, r²SCAN DFPT Γ-point phonons, permittivity and Born charges with their ground state (8 atoms, 144 k-points, further k-points of its own for the field's response): 2.8 min on 16 vCPUs (Intel Xeon).", "pydefect, finite-size charge corrections, 7 runs: 2 to 3 s each on 4 vCPUs (AMD EPYC), summing to 19 s.", "Its runs, timed or not, include those on the perfect crystal, and any on an element, but not those behind its hull of competing phases."]}}